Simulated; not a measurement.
{"formula": "Sr2Mg17", "space_group": "P6_3/mmc", "property": "orbital make-up of the electronic states", "method": {"name": "r²SCAN, with Löwdin's projections of the states", "program": "our DFT code", "known_error": "In our tests on 61 crystals, our DFT code and VASP agreed within 0.05 eV on a centre and 1 point on a share nine times in ten, but another choice of orbitals often changes a share by 10 to 60% of itself, and typically moves a centre by 0.1 eV, or by 0.3 for an early metal's d and 0.7 for a metal's p."}, "notes": ["Our DFT code projects the states on free atoms' orbitals, made orthogonal by Löwdin's method, and our own script averages over energy, so counts and shares are approximate.", "Densities of states are of both spins, and are converged to about 5%, except beside narrow peaks and in dips. Those at the Fermi level are averaged over about 0.1 eV, so beside a steep edge they take in its tail.", "The empty d shell of Sr is projected on for the shares, and not for the counts.", "The d shell of Sr is wide enough to take in part of the neighbours' states, so its weight at the Fermi level can be too high."], "caution": "Some of these results are doubtful; see the notes after them.", "structure": {"cell": {"a": 10.482, "c": 10.283}, "sites": [["Sr", "2b", 0, 0, 0.25], ["Sr", "2c", "1/3", "2/3", 0.25], ["Mg", "4f", "1/3", "2/3", 0.6026], ["Mg", "6g", 0.5, 0, 0], ["Mg", "12j", 0.3683, 0.0389, 0.25], ["Mg", "12k", 0.1656, 0.3312, 0.0201]], "relaxed_in": "r²SCAN", "starting_structure": "a measured one from the Crystallography Open Database"}, "values": {"states_at_the_fermi_level_per_eV_per_atom": 0.45, "mean_states_per_eV_per_atom_in_ranges_from_the_fermi_level": {"−1.5 to 0 eV": 0.47, "−0.3 to 0 eV": 0.5, "0 to 0.3 eV": 0.42, "0 to 1.5 eV": 0.41}, "shares_at_the_fermi_level_percent": {"Sr 4d": 25, "the rest": 75}, "states_at_the_fermi_level_per_eV_per_atom_of_its_element": {"Sr 4d": 1.09}}, "ground_state": {"method": "r²SCAN", "program": "our DFT code", "energy_above_hull_meV_per_atom": 0, "magnetic_order": "none"}, "notes_on_the_results": {"notes": ["This analysis names no shell of its elements.", "Within 1.5 eV of the Fermi level the density of states, per eV and atom and averaged over about 0.1 eV, is highest (0.54) at the upper end of that range. Within 1.5 eV of the Fermi level it is lowest (0.27) at +0.60 eV.", "The rest of the states lies in shells that aren't named, such as most elements' outer s, or in no orbital, as between the atoms. At the Fermi level it is so large that the named shells are a poor description. Most metals' empty p shells aren't projected on, so their neighbours' counts and shares take in part of that weight."]}, "run_times": {"this_property": ["Our DFT code, r²SCAN single point with density of states (38 atoms, 4×4×4 k-mesh, 448-point k-mesh for the density of states): 80 s on 16 vCPUs (AMD EPYC)."]}}